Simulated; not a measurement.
{"material": "amorphous SiO₂/largely crystalline HfO₂ with an oxide layer of 50% Al and 50% Hg", "family": "dipole layers between amorphous silica and largely crystalline hafnia", "design": {"dopant": "Hg", "codopant": "Al", "share": 50}, "added_cations_1e14_per_cm2": {"Al": 3.63, "Hg": 3.63}, "method": "Learned potentials made this structure. NEP89 quenched the two films, and PET-MAD relaxed them, and then, with every mass set to 25 u, melted the middle of the stack at 5000 K, held it at 3200 K for 4.5 ps, cooled it to 1400 K in 9 ps and then to 100 K, and relaxed it. r²SCAN at 500 eV (PAW, Γ point, dipole correction) then relaxed it for up to 12 steps, towards 0.12 eV/Å. Atoms tagged 0 stayed where the potentials put them, and those tagged 2 moved as one body. The undoped stacks' and crystalline oxides' values were calculated beforehand in the DFT code, with the same PAW files. A threshold shift is the vacuum step of a blank, which is the same stack with a layer of HfO₂, less this stack's.", "check_against_measurements": "This method missed its check: for six elements, differences between mean shifts were 0.32 V off, where 0.25 was allowed and predicting no change gives 0.44. That supports a large change's direction, and not its size. The other quantities are unchecked. Measured with Al alone, in other stacks: +40 mV for each 10¹⁴/cm² (Suarez-Segovia et al., IEEE Electron Device Letters), and +0.12 V for 0.56 nm of its oxide (Zheng et al., IEEE Transactions on Electron Devices, 2022). No measured shift was compared for Hg.", "limits": "There is no silicon channel, gate metal or fixed charge, and the layer was put at the interface by hand. The potentials have no explicit long-range electrostatics. PET-MAD's energies favour large dipoles more than r²SCAN's do, so it probably exaggerates differences between layers. The slab's free faces can set its gap. The melt's height is fixed by an assumed volume for each oxide, which the added thickness mostly repeats.", "note": "This is one small glass. Its step scatters from glass to glass by 0.6 to 1.2 V, depending on the layer, so only the mean of many is a prediction. A state's shares are as the DFT code divides it among the atoms, and another division would give other shares.", "zero_of_the_shifts": "The blank only adds HfO₂ to HfO₂, which should shift nothing, yet its vacuum step lies 0.26 ± 0.05 V from that of the stack with no layer, for an unknown cause. So the zero of these shifts is unsure by about that much, and those from the blank were mostly more negative than the measured ones.", "threshold_shift_of_all_cells_V": {"mean": -0.323, "standard_error": 0.075, "cells": 103, "mean_from_the_stack_with_no_layer": -0.052}, "r2SCAN": {"vacuum_step_hafnia_less_silica_eV": -0.654, "slab_gap_eV": 2.892, "highest_filled_state_shares": {"O": 0.92, "Si": 0.0, "Hf": 0.04, "Hg": 0.04, "Al": 0.0}, "lowest_empty_state_shares": {"O": 0.52, "Si": 0.01, "Hf": 0.04, "Hg": 0.39, "Al": 0.03}, "threshold_shift_V": -1.207, "largest_force_left_eV_per_angstrom": 0.058, "dopants": {"Al": {"effective_coordination_number": 4.21, "oxygen_bond_angstrom": 1.811, "share_of_its_oxygens_on_Si": 0.0, "share_of_its_oxygens_on_Hf": 0.92}, "Hg": {"effective_coordination_number": 2.4, "oxygen_bond_angstrom": 2.049, "share_of_its_oxygens_on_Si": 0.2, "share_of_its_oxygens_on_Hf": 0.7}}, "Si_O_Si_bridges": 45, "oxygens_on_one_Si": 6, "O_O_bonds": 0}, "structure_from_the_learned_potentials": {"cell_angstrom": [10.5, 10.5, 29.0], "elements": "O O O O Si O Si O O O O O Si O O Si Si Si O Si Si O O O Si O Si O O Si O O O Si O O O O O Si Si O O Si O O O O O Si Si O O O O O O Si Si O Si O O O Si Si O O Si O O Si O Hf Hf O O O O O O O O O O O O Hf O O Hf Hf O O O Hf Hf O O Hf O Hf Hf O Hf Hf Hf Hf O O Hf O Hf O O O O O O O O O O Hf O O O O Hf Hf Hf Hf O O O O Hf O Hf O O Hf O O O Hg O O Al Hg O O Hg Hg O O Al O O Al O Al", "tags": "010011110010000101000110111100010010000011101100100010111111000110101101212112222211122112221222111211121121112222121111211121222112122222212111111111111111111111", "positions_angstrom": [[7.958, 3.794, 7.774], [6.048, 8.607, 10.213], [5.118, 6.359, 5.474], [9.864, 5.05, 6.224], [2.884, 9.717, 9.672], [0.763, 2.826, 9.872], [3.308, 4.581, 11.202], [6.278, 10.143, 12.264], [9.252, 0.925, 7.926], [0.346, 1.408, 5.793], [4.813, 4.117, 11.709], [6.62, 9.999, 7.788], [1.799, 3.466, 8.737], [5.679, 4.941, 7.563], [5.818, 0.955, 5.615], [0.641, 7.761, 14.077], [1.825, 1.175, 6.47], [5.985, 8.618, 11.823], [1.164, 7.209, 6.681], [4.845, 2.131, 6.166], [5.746, 4.946, 5.93], [6.43, 3.501, 9.814], [6.853, 2.287, 12.069], [1.703, 10.051, 6.476], [0.934, 1.344, 10.554], [2.757, 8.826, 11.01], [7.81, 6.399, 11.26], [7.391, 4.917, 11.782], [5.318, 7.782, 7.804], [0.31, 5.913, 7.255], [3.46, 8.271, 6.129], [2.236, 4.0, 12.248], [8.858, 8.914, 8.955], [5.643, 9.071, 8.737], [0.091, 7.499, 19.81], [2.117, 8.838, 8.555], [7.311, 4.863, 5.466], [4.976, 3.59, 5.414], [1.847, 2.175, 7.758], [2.095, 8.552, 6.956], [8.93, 7.338, 9.386], [0.05, 9.263, 13.822], [7.836, 0.541, 10.301], [9.296, 1.217, 6.296], [9.135, 4.076, 14.238], [3.063, 4.002, 9.661], [4.357, 10.012, 9.055], [9.771, 6.56, 8.281], [7.476, 6.577, 9.641], [6.4, 3.652, 8.247], [5.002, 7.804, 6.204], [8.697, 2.614, 5.72], [9.362, 6.955, 10.962], [8.28, 0.032, 5.747], [10.362, 0.228, 10.106], [8.626, 0.409, 12.896], [3.238, 6.223, 11.262], [9.007, 0.026, 9.27], [7.423, 0.755, 11.877], [2.087, 7.649, 13.292], [6.719, 10.214, 6.151], [3.318, 1.574, 5.892], [5.481, 2.404, 7.676], [0.85, 1.464, 12.165], [9.437, 10.411, 14.233], [8.514, 4.124, 6.278], [2.354, 0.692, 10.064], [6.064, 8.851, 5.526], [6.353, 3.691, 11.393], [7.098, 7.494, 12.259], [1.253, 4.799, 7.988], [3.129, 7.646, 12.043], [6.438, 2.427, 21.762], [6.051, 0.559, 18.136], [7.903, 2.425, 23.155], [2.454, 0.682, 19.462], [5.153, 4.215, 19.862], [1.185, 5.927, 21.765], [1.185, 9.432, 21.762], [1.188, 2.43, 21.772], [9.161, 9.44, 21.564], [3.949, 7.681, 23.521], [5.108, 0.801, 19.841], [0.672, 7.436, 15.706], [7.846, 7.371, 18.557], [6.755, 4.173, 23.584], [3.912, 9.442, 21.566], [8.744, 8.876, 17.137], [7.035, 2.1, 15.766], [3.947, 4.179, 23.532], [5.325, 7.676, 22.056], [7.907, 5.924, 23.154], [9.863, 2.16, 17.684], [1.51, 7.68, 23.574], [9.163, 2.428, 21.573], [5.319, 0.678, 22.054], [8.985, 2.738, 15.827], [10.425, 4.199, 19.659], [4.351, 1.758, 13.956], [0.069, 0.68, 22.057], [0.292, 4.037, 16.122], [1.357, 7.562, 17.751], [9.693, 5.683, 15.564], [6.76, 7.675, 23.58], [9.222, 6.111, 19.431], [5.091, 2.293, 15.624], [7.908, 9.429, 23.151], [1.244, 4.278, 17.915], [10.275, 0.989, 19.889], [2.774, 4.358, 19.352], [2.657, 5.927, 23.151], [6.434, 9.427, 21.766], [2.656, 2.429, 23.16], [9.195, 4.179, 23.528], [8.054, 4.453, 16.733], [1.503, 0.677, 23.583], [10.324, 6.052, 17.675], [5.33, 5.958, 17.842], [2.434, 5.723, 16.974], [7.826, 10.209, 18.139], [9.194, 0.677, 23.529], [0.102, 9.376, 17.693], [5.147, 7.297, 20.02], [6.466, 4.069, 18.097], [6.752, 0.678, 23.58], [8.34, 7.178, 15.866], [3.945, 0.68, 23.528], [1.507, 4.181, 23.586], [0.072, 7.68, 22.052], [3.627, 2.454, 19.397], [0.836, 0.757, 18.273], [0.071, 4.177, 22.06], [4.832, 4.31, 15.845], [9.162, 5.93, 21.568], [9.199, 7.681, 23.522], [3.915, 5.925, 21.568], [2.656, 9.432, 23.15], [3.912, 2.432, 21.574], [5.319, 4.174, 22.059], [7.872, 4.495, 19.471], [6.436, 5.923, 21.769], [8.992, 2.626, 19.487], [10.2, 6.485, 13.714], [7.248, 2.216, 18.638], [2.04, 2.432, 17.832], [3.034, 9.082, 19.649], [2.732, 7.019, 19.127], [4.629, 8.089, 12.543], [3.953, 5.772, 19.745], [2.619, 1.559, 13.092], [4.424, 7.445, 15.657], [5.534, 8.889, 17.798], [6.437, 7.225, 15.298], [0.326, 4.022, 13.012], [8.48, 9.752, 15.376], [2.629, 9.013, 17.097], [6.077, 7.439, 18.605], [4.926, 2.501, 17.784], [4.815, 0.301, 16.403], [4.264, 9.095, 16.57], [10.034, 1.25, 14.928], [4.124, 5.784, 16.471]]}, "structure_after_r2SCAN": {"cell_angstrom": [10.5, 10.5, 29.0], "elements": "O O O O Si O Si O O O O O Si O O Si Si Si O Si Si O O O Si O Si O O Si O O O Si O O O O O Si Si O O Si O O O O O Si Si O O O O O O Si Si O Si O O O Si Si O O Si O O Si O Hf Hf O O O O O O O O O O O O Hf O O Hf Hf O O O Hf Hf O O Hf O Hf Hf O Hf Hf Hf Hf O O Hf O Hf O O O O O O O O O O Hf O O O O Hf Hf Hf Hf O O O O Hf O Hf O O Hf O O O Hg O O Al Hg O O Hg Hg O O Al O O Al O Al", "tags": "010011110010000101000110111100010010000011101100100010111111000110101101212112222211122112221222111211121121112222121111211121222112122222212111111111111111111111", "positions_angstrom": [[7.958, 3.794, 7.774], [6.136, 8.652, 10.191], [5.118, 6.359, 5.474], [9.864, 5.05, 6.224], [2.89, 9.724, 9.658], [0.784, 2.832, 9.883], [3.42, 4.604, 11.112], [6.401, 10.154, 12.285], [9.252, 0.925, 7.926], [0.346, 1.408, 5.793], [4.913, 4.169, 11.647], [6.62, 9.999, 7.788], [1.799, 3.466, 8.737], [5.679, 4.941, 7.563], [5.818, 0.955, 5.615], [0.829, 7.824, 13.952], [1.825, 1.175, 6.47], [6.101, 8.647, 11.797], [1.164, 7.209, 6.681], [4.845, 2.131, 6.166], [5.746, 4.946, 5.93], [6.496, 3.482, 9.804], [6.932, 2.307, 12.063], [1.703, 10.051, 6.476], [0.973, 1.341, 10.553], [2.804, 8.844, 10.993], [7.894, 6.397, 11.26], [7.483, 4.922, 11.78], [5.318, 7.782, 7.804], [0.31, 5.913, 7.255], [3.46, 8.271, 6.129], [2.393, 4.003, 12.174], [8.858, 8.914, 8.955], [5.643, 9.071, 8.737], [0.666, 7.586, 19.523], [2.117, 8.838, 8.555], [7.311, 4.863, 5.466], [4.976, 3.59, 5.414], [1.847, 2.175, 7.758], [2.095, 8.552, 6.956], [8.952, 7.346, 9.383], [0.263, 9.314, 13.592], [7.845, 0.572, 10.259], [9.296, 1.217, 6.296], [9.384, 4.122, 14.124], [3.112, 3.992, 9.596], [4.357, 10.012, 9.055], [9.771, 6.56, 8.281], [7.503, 6.584, 9.656], [6.4, 3.652, 8.247], [5.002, 7.804, 6.204], [8.697, 2.614, 5.72], [9.43, 6.954, 10.933], [8.28, 0.032, 5.747], [10.375, 0.244, 10.113], [8.786, 0.47, 12.77], [3.346, 6.244, 11.134], [9.026, 0.028, 9.268], [7.51, 0.785, 11.85], [2.279, 7.619, 13.23], [6.719, 10.214, 6.151], [3.318, 1.574, 5.892], [5.481, 2.404, 7.676], [0.996, 1.437, 12.155], [9.68, 10.465, 14.049], [8.514, 4.124, 6.278], [2.367, 0.704, 9.998], [6.064, 8.851, 5.526], [6.441, 3.707, 11.378], [7.212, 7.523, 12.245], [1.253, 4.799, 7.988], [3.258, 7.642, 11.96], [7.06, 2.534, 21.506], [6.594, 0.698, 17.83], [8.524, 2.532, 22.898], [3.026, 0.776, 19.23], [5.736, 4.346, 19.64], [1.806, 6.035, 21.509], [1.807, 9.539, 21.506], [1.809, 2.538, 21.516], [9.782, 9.548, 21.308], [4.571, 7.788, 23.265], [5.692, 0.936, 19.555], [0.923, 7.578, 15.575], [8.36, 7.463, 18.383], [7.377, 4.28, 23.328], [4.534, 9.549, 21.309], [9.215, 8.96, 16.974], [7.416, 2.158, 15.608], [4.569, 4.286, 23.275], [5.947, 7.783, 21.799], [8.529, 6.031, 22.897], [10.409, 2.215, 17.457], [2.132, 7.787, 23.318], [9.785, 2.535, 21.316], [5.941, 0.785, 21.798], [9.384, 2.765, 15.677], [11.002, 4.27, 19.429], [4.527, 1.87, 13.84], [0.691, 0.788, 21.8], [0.724, 4.098, 15.883], [1.82, 7.669, 17.566], [10.008, 5.725, 15.466], [7.382, 7.782, 23.324], [9.752, 6.192, 19.219], [5.458, 2.44, 15.417], [8.529, 9.536, 22.895], [1.772, 4.362, 17.646], [10.879, 1.084, 19.651], [3.358, 4.476, 19.052], [3.279, 6.035, 22.895], [7.056, 9.534, 21.509], [3.278, 2.536, 22.903], [9.816, 4.286, 23.272], [8.514, 4.556, 16.553], [2.125, 0.785, 23.327], [10.814, 6.079, 17.481], [5.795, 6.055, 17.594], [2.874, 5.86, 16.712], [8.342, 10.315, 17.973], [9.816, 0.784, 23.273], [0.566, 9.489, 17.491], [5.727, 7.415, 19.765], [6.989, 4.168, 17.94], [7.374, 0.785, 23.324], [8.702, 7.262, 15.76], [4.567, 0.788, 23.271], [2.128, 4.289, 23.33], [0.694, 7.788, 21.796], [4.164, 2.544, 19.159], [1.406, 0.821, 18.03], [0.693, 4.284, 21.804], [5.196, 4.444, 15.527], [9.784, 6.037, 21.312], [9.821, 7.789, 23.265], [4.536, 6.032, 21.312], [3.278, 9.539, 22.893], [4.534, 2.54, 21.317], [5.941, 4.281, 21.803], [8.45, 4.572, 19.268], [7.058, 6.03, 21.513], [9.571, 2.703, 19.256], [10.385, 6.555, 13.602], [7.815, 2.33, 18.375], [2.588, 2.52, 17.576], [3.544, 9.18, 19.441], [3.306, 7.149, 18.863], [4.743, 8.093, 12.453], [4.53, 5.9, 19.477], [2.794, 1.572, 13.023], [4.839, 7.594, 15.434], [6.066, 8.998, 17.488], [6.85, 7.409, 15.064], [0.535, 4.08, 12.934], [8.763, 9.807, 15.217], [3.066, 9.148, 16.883], [6.592, 7.55, 18.317], [5.445, 2.664, 17.546], [5.212, 0.445, 16.207], [4.703, 9.235, 16.351], [10.338, 1.284, 14.718], [4.567, 5.92, 16.218]]}, "run_times": ["melt and quench of 2 cells with the learned potential PET-MAD, 64 runs (162 atoms): 2,296 to 6,358 s each on 4 vCPUs (AMD EPYC, Intel Xeon).", "r²SCAN relaxation, 126 runs (162 atoms): 115 to 1,462 s each on 16 vCPUs (AMD EPYC, Intel Xeon).", "HSE06 single point, 4 runs (162 atoms): 617 to 666 s each on 16 vCPUs (AMD EPYC)."]}